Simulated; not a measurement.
{"formula": "Ba2Sr4Ca3", "space_group": "Fmmm", "property": "orbital make-up of the electronic states", "method": {"name": "r²SCAN, with Löwdin's projections of the states", "program": "our DFT code", "known_error": "In our tests on 61 crystals, our DFT code and VASP agreed within 0.05 eV on a centre and 1 point on a share nine times in ten, but another choice of orbitals often changes a share by 10 to 60% of itself, and typically moves a centre by 0.1 eV, or by 0.3 for an early metal's d and 0.7 for a metal's p."}, "notes": ["Our DFT code projects the states on free atoms' orbitals, made orthogonal by Löwdin's method, and our own script averages over energy, so counts and shares are approximate."], "caution": "Some of these results are doubtful; see the notes after them.", "values": {"filled_shells": null, "shares_at_the_fermi_level_percent": null}, "structure": {"cell": {"a": 7.373, "b": 13.609, "c": 20.067}, "sites": [["Ba", "8i", 0, 0, 0.3832], ["Sr", "16m", 0, 0.1569, 0.1748], ["Ca", "4a", 0, 0, 0], ["Ca", "8e", 0.25, 0.25, 0]], "relaxed_in": "r²SCAN", "starting_structure": "a calculated one from the Alexandria database"}, "ground_state": {"method": "r²SCAN", "program": "our DFT code", "energy_above_hull_meV_per_atom": 29, "magnetic_order": "none", "kind_of_order_is_decided_in_this_method": false}, "notes_on_the_results": {"notes": ["A run for this analysis departs from the ground state's: a moment differs by 0.25 μB. So one of the two isn't converged, or they are in different states. For that reason its figures, which follow, don't count as the crystal's values. Filled states per atom, of the shells that this analysis covers, with their centre, and in brackets their mean energies around the 10% and the 90% mark: Ba 5p, 6.0 electrons at −14.75 eV (−14.80 to −14.70). Energies are from the Fermi level, and states are counted down to −17 eV. A shell may have gaps between its marks, and a little weight in a distant band can pull either one far out.", "A run for this analysis departs from the ground state's: a moment differs by 0.25 μB. So one of the two isn't converged, or they are in different states. For that reason its figures, which follow, don't count as the crystal's values. States at the Fermi level, per eV and per atom of each element: Ba 5d 1.579, Sr 4d 1.051 and Ca 3d 0.605. So the states there are 26% Ba 5d, 35% Sr 4d, 15% Ca 3d and 23% in other orbitals. The d shells of Ba, Sr and Ca are wide enough to take in part of their neighbours' states, so their shares can be too high. All the states, of both spins, per eV and atom: 1.328 at the Fermi level. Below it they average 1.023 over 0.3 eV and 0.851 over 1.5 eV, and above it 1.771 and 1.971. Within 1.5 eV of the Fermi level, and averaged over about 0.1 eV, that density is highest (2.57) at +0.65 eV. It is lowest (0.60) at the lower end of that range.", "The remaining notes are on the crystal's structure and ground state.", "No moments are counted, by the atomic spheres and the net moment, but the run that gives the ground state's energy is spin-polarised, which the real crystal may not be. Its spin density's absolute value adds up to 0.32 μB per atom. Other results here may be for a state without spin. A rougher run with a net moment of 1 μB held in the primitive cell lay 5.4 meV per atom lower, so a state with moments probably lies lower."]}, "run_times": {"this_property": ["Our DFT code, r²SCAN single point with density of states, 2 runs (9 atoms, 6×6×6 k-mesh, 11×11×11 k-mesh for the density of states, spin-polarised): 3.3 to 4.0 min each on 16 vCPUs (AMD EPYC).", "Our DFT code, r²SCAN single point with density of states, 2 runs (9 atoms, 9×9×9 k-mesh, 11×11×11 k-mesh for the density of states, spin-polarised): 14 to 17 min each on 32 vCPUs (AMD EPYC).", "Together these used 19 vCPU-hours.", "Of these, the runs added for the analysis of the shells (methods run: r²SCAN) used 8.6 vCPU-hours.", "Of these, the runs added for the analysis of the Fermi level (methods run: r²SCAN) used 10 vCPU-hours.", "A calculation may also rest on runs that weren't added for it."]}}